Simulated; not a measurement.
{"formula": "MgCdTe2", "space_group": "Cm", "property": "point defect", "of": {"defect": "Cd vacancy", "site": ["Cd", "2a", 0.7504, 0, 0.2471]}, "method": {"name": "HSE06 supercell at one k-point, with the atoms held where r²SCAN+rVV10 left them after a search in PBEsol, and corrected for its size", "program": "VASP 6.6.1, with our DFT code for the band gap and the permittivities, and pydefect 0.10.1 for the correction", "known_error": "This sort of defect wasn't checked systematically, but donors' levels deeper than 0.1 eV were 0.3 eV from measured ones on average, and anion vacancies' 0.5 eV; it binds localised holes less deeply than our study in r²SCAN, by up to 2 eV in the widest gaps."}, "notes": ["Charges from +4 to −2 were calculated, in a supercell of 48 atoms whose images lie 12.1 Å apart. There, at one mean-value k-point, away from Γ, VASP relaxed 37 defect structures with PBEsol, and then, with r²SCAN+rVV10, the best at each charge that the defect held. A relaxation stops, often at its first step in the second functional, once it is predicted to gain under 4 meV more in the first or 8 meV in the second, and that gain is counted. One that runs out of steps may have up to 50 meV left. The size correction (after Kumagai and Oba) uses a static permittivity of 8.6 to 8.7 by axis. Of two sites it is on the one that is lowest at a charge of −2, by 0.00 eV in PBEsol. Its other charges were started only there, and on another site its levels may differ.", "At a charge of 0 or above, the vacancy's holes can bond the anions around it in many ways. So further starting structures brought those anions together, or moved one towards the empty site. The most promising new structures, if any, were also relaxed in r²SCAN+rVV10, and count where it finds them clearly lower. A still lower one isn't ruled out.", "The remaining notes are on the crystal's structure and ground state.", "The gap in r²SCAN+rVV10 is typically 20 to 30% too narrow, by our tests.", "With spin–orbit coupling a gap in r²SCAN+rVV10 is usually too narrow, so it needn't be nearer the real one than the gap without."], "caution": "Some of these results are doubtful; see the notes after them.", "structure": {"cell": {"a": 15.197, "b": 4.586, "c": 7.92, "beta": 100.07}, "sites": [["Mg", "2a", 0, 0, 0], ["Mg", "2a", 0.2507, 0, 0.7508], ["Cd", "2a", 0.5011, 0, 0.5003], ["Cd", "2a", 0.7504, 0, 0.2471], ["Te", "2a", 0.065, 0, 0.6922], ["Te", "2a", 0.3123, 0, 0.4398], ["Te", "2a", 0.5613, 0, 0.1826], ["Te", "2a", 0.814, 0, 0.9322]], "relaxed_in": "r²SCAN+rVV10", "starting_structure": "a calculated one from the Alexandria database"}, "values": {"host_band_gap_eV": 2.39, "stable_charges": [2, 0, -1, -2], "further_charges_may_be_stable": true, "transition_levels": [{"charges": "+2/0", "above_valence_band_eV": 0.56, "below_conduction_band_eV": 1.83}, {"charges": "0/-1", "above_valence_band_eV": 0.74, "below_conduction_band_eV": 1.65}, {"charges": "-1/-2", "above_valence_band_eV": 0.83, "below_conduction_band_eV": 1.56}]}, "ground_state": {"method": "r²SCAN+rVV10", "program": "our DFT code", "energy_above_hull_meV_per_atom": 2, "magnetic_order": "none"}, "notes_on_the_results": {"notes": ["VASP then ran HSE06 on five of the defect's structures and on the perfect cell, with the atoms held. Those are the states that were stable in r²SCAN or might become so, and the hybrid hasn't tested any other charge. The valence-band top is the perfect cell's highest level, moved by r²SCAN's step from its k-point to the true top, and the gap of 2.4 eV is HSE06's by our DFT code. These values leave out spin–orbit coupling, which narrows the ground state's gap by 0.25 eV.", "As the Fermi level rises through the gap, the defect's charge goes from +2 to 0, then −1, then −2. (+2/0) lies 0.56 eV above the valence-band top and 1.83 eV below the conduction-band bottom. It takes more than one electron at once, and there the charge +1 lies at most 0.56 eV higher (which is what a free hole adds to the charge of 0), so the size of any negative U isn't known. (0/−1) lies 0.74 eV above the valence-band top and 1.65 eV below the conduction-band bottom. (−1/−2) lies 0.83 eV above the valence-band top and 1.56 eV below the conduction-band bottom.", "Counting from the valence-band top, the study from r²SCAN+rVV10's energies, in the same gap, has (+2/−1) unsettled at 0.34 eV; (−1/−2) at 1.18 eV. That study's energy at a charge of −1 isn't plain r²SCAN's, whose self-interaction tends to spread a carrier. The trapped hole's energy is taken from its orbital, as calculated in the same structure without that carrier.", "At a charge of −2, its 4 nearest Te (at first 2.83 Å away) move about 0.3 Å inwards. At a charge of −1, with one unpaired electron and 66% of the atoms' spin on one Te, its 4 nearest Te (at first 2.83 Å away) move by up to 0.2 Å outwards and 0.4 Å inwards. At a charge of 0, its 4 nearest Te (at first 2.83 Å away) move by 0.2 to 0.6 Å inwards, and two Te have formed a bond of 2.82 Å. At a charge of +2, one Te atom nearby moves 3.5 Å, into the empty site, and then has 3 Te at 2.93 to 2.96 Å.", "At a charge of −1 a carrier has a wide orbital, which in so small a cell gains up to 0.08 eV too much by exchange with itself, so it may be bound that much less. With self-interaction taken out, the study in r²SCAN traps a hole 1.18 eV from the valence-band top, at a charge of −1. Methods can differ by half an eV or more on such a carrier, even on one structure.", "At a charge of +2 it has in effect become Te on Cd's site beside a vacancy of Te. No barrier to that change was calculated, so a plain vacancy may persist, with other levels. Only the nearest neighbours are listed, so longer bonds may be left out.", "The charge −1 is stable by only 0.04 eV, which is within this method's error, so it may not be stable at all."]}, "run_times": {"this_property": ["Our DFT code, r²SCAN single point, 2 runs (8 atoms): 9 s (36 k-points) and 25 s (128 k-points) on 4 vCPUs.", "Our DFT code, r²SCAN single point with band energies (8 atoms, 36 k-points, bands at 100 k-points): 13 s on 16 vCPUs (AMD EPYC).", "Our DFT code, r²SCAN single point with band energies, 4 runs (8 atoms): from 8 s (36 k-points, bands at 10 k-points) to 24 s (80 k-points, bands at 4 k-points) on 4 vCPUs (AMD EPYC), summing to 51 s.", "Our DFT code, HSE06 single point with band energies (8 atoms, 36 k-points, bands at 1 k-point): 64 s on 16 vCPUs (AMD EPYC).", "Our DFT code, r²SCAN DFPT Γ-point phonons, permittivity and Born charges with their ground state (8 atoms, 72 k-points, further k-points of its own for the field's response): 1.8 min on 16 vCPUs (AMD EPYC).", "pydefect, finite-size charge corrections, 44 runs: 2 to 4 s each on 4 vCPUs (AMD EPYC), summing to 1.9 min.", "Its runs, timed or not, include those on the perfect crystal, and the semilocal search for the defect's structures."]}}